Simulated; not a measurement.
{"formula": "Na3LiBr4", "space_group": "Cmmm", "property": "electric field gradients and quadrupole couplings", "method": {"name": "r²SCAN+rVV10", "program": "dft", "known_error": "In our tests on 74 crystals, 83 quadrupole couplings of various elements lay typically 10% from the measured ones, and within 25% four times in five, though small ones can be far off."}, "notes": ["The gradients are for atoms at rest. Vzz is the tensor's principal value of largest size. A coupling is the size of eQVzz/h, for the isotope's tabulated quadrupole moment Q (Stone, IAEA, INDC(NDS)-0833, 2021). A site's number counts its element's sites in the structure's order.", "The remaining notes are on the crystal's structure and ground state.", "The gap of a halide in r²SCAN+rVV10 is typically 25 to 35% too narrow, by our tests."], "caution": "Some of these results are doubtful; see the notes after them.", "structure": {"cell": {"a": 8.208, "b": 11.585, "c": 4.092}, "sites": [["Na", "2a", 0, 0, 0], ["Na", "4f", 0.25, 0.25, 0.5], ["Li", "2b", 0.5, 0, 0], ["Br", "4h", 0.2621, 0, 0.5], ["Br", "4i", 0, 0.2567, 0]], "relaxed_in": "r²SCAN+rVV10", "starting_structure": "a calculated one from the Alexandria database"}, "values": {"sites": {"Na1": {"Vzz_1e21_V_per_m2": -0.078, "asymmetry": 0.61, "isotope": "23Na", "quadrupole_coupling_size_MHz": 0.196, "highest_NQR_line_MHz": 0.104}, "Na2": {"Vzz_1e21_V_per_m2": -0.109, "asymmetry": 0.89, "isotope": "23Na", "quadrupole_coupling_size_MHz": 0.274, "highest_NQR_line_MHz": 0.154}, "Li": {"Vzz_1e21_V_per_m2": 0.008, "asymmetry": 0.34, "isotope": "7Li", "quadrupole_coupling_size_MHz": 0.0079, "highest_NQR_line_MHz": 0.004}, "Br1": {"Vzz_1e21_V_per_m2": -2.5, "asymmetry": 0.07, "Vzz_axis": "along b (towards a neighbouring Na)", "isotope": "79Br", "quadrupole_coupling_size_MHz": 18.7, "highest_NQR_line_MHz": 9.35}, "Br2": {"Vzz_1e21_V_per_m2": 2.53, "asymmetry": 0.1, "Vzz_axis": "along b (along its bonds to Li and Na)", "isotope": "79Br", "quadrupole_coupling_size_MHz": 18.9, "highest_NQR_line_MHz": 9.45}}}, "ground_state": {"method": "r²SCAN+rVV10", "program": "dft", "energy_above_hull_meV_per_atom": 11, "magnetic_order": "none"}, "notes_on_the_results": {"notes": ["By Löwdin's projections, Br1's p orbital along the axis of Vzz holds 1.92 electrons, and the two across it 1.91 each on average; Br2's p orbital along the axis of Vzz holds 1.91 electrons, and the two across it 1.92 each on average. These counts move charge from anions to cations, so they compare only between sites with like neighbours, and to about 0.03 electron. In our tests an imbalance of under 0.2 electron followed the gradient poorly.", "Where the asymmetry is near 1, Vzz's sign and axis say little."]}, "run_times": {"this_property": ["r²SCAN+rVV10 single point with electric field gradients (8 atoms, 224 k-points): 11 s on 4 vCPUs (Intel Xeon).", "r²SCAN+rVV10 single point (8 atoms, 224 k-points): 14 s on 4 vCPUs (Intel Xeon).", "Together these used 1.7 vCPU-minutes."]}}